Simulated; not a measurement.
{"step": "CH3* → CH2* + H*", "face": "tetragonal MoSi₂(110)", "about": "Part of a network of reactions for the thermal atomic layer deposition of MoSi2 on itself. The slab was cut from the crystal at rev-vdW-DF2's lattice (a = 3.215, c = 7.867 Å), and is 6.8 Å thick, with its lowest 50% of atoms held and Mo and Si outermost. In rev-vdW-DF2 its surface energy is 8% above that of the lowest face that was tried, (112), at chemical potentials midway between those of the film's equilibria with its two neighbouring solids. In rev-vdW-DF2's tests of this slab with Cl, CO and an adatom, a finer k-mesh than the energies' moved an energy of adsorption by up to 0.005 eV (0.2%), a wider cell (where the site was the same) by 0.007 eV (0.3%), and more held layers by 0.04 eV (2.1%), where the percentages are of those energies' mean size. The film is taken to be this form of the crystal, though it may grow in another, or be amorphous.", "method": "Plane-wave PAW DFT in our DFT code. rev-vdW-DF2 made the structures and vibrations, from starts that learned potentials proposed, and r²SCAN+rVV10, optB88-vdW and RPBE are single points on those structures. optB88-vdW is close kin to rev-vdW-DF2, so their agreement shows little, and RPBE has no dispersion, so it binds large fragments too weakly. A star marks what is adsorbed. Each fragment is alone in its cell on a clean face, where a film that grows is crowded and rough. Energies are electronic, with no zero-point energy unless they say so. The slab is Mo28Si56, with its lowest 42 atoms held, in a cell of 1.25 nm² by 22.5 Å, with a dipole correction. Its k-mesh is 2×2 shifted for structures and 3×3 for energies, which are extrapolated from a Gaussian smearing of 0.2 eV. Each energy had a search for lower electronic states. rev-vdW-DF2's also tested for a magnet, and the other methods have spin only where it found one. Wavenumbers are with the slab held still, so by the reduced mass the stretch of a bond to one of its atoms is too low, by up to about half where that atom is much the lighter. Reactants and products are each at their lowest found, and apart, from runs that aren't among those timed here. Atoms count as bonded within 1.22 times the sum of their covalent radii plus 0.1 Å, and hollows of different stacking aren't told apart.", "search": "The learned potential PET-MAD began 18 scans and 40 guesses with the bonds half made, and refined the lowest, which it also tried at 24 other places. Another learned potential climbed from 32 copies of the lowest tops. DFT tried 3 of the lowest paths, and a lower one may exist. Moves between sites and conformers are taken to be faster than the step. One calculator jumped between all these structures, which is the likely cause of any warning on its trajectory's energy.", "known_errors": ["Against 15 barriers of small molecules on Ru, Rh, Ir and NiAl, derived from measurements (three are those of functionals that match molecular beams, one of them RPBE), the mean absolute error was 0.41 eV (46% of the mean size) in rev-vdW-DF2, 0.50 (55%) in r²SCAN+rVV10, 0.35 (39%) in optB88-vdW and 0.16 (18%) in RPBE. On average rev-vdW-DF2 put the 7 from the gas 0.56 eV (77%) too low, the 5 splittings on the surface 0.29 eV (31%) too low and the 3 recombinations 0.28 eV (22%) too high. In rev-vdW-DF2, 29 differences between them of over 0.2 eV (0.87 on average) were 58% off, and 86% had the right sign. So rev-vdW-DF2 missed our pass mark (0.2 eV and 25%, with differences under 50% off and 85% right in sign). RPBE met it. Trends between faces are barely tested. No measured case had a halogen, a precursor or a large ligand, or was on Mo or a silicide.", "A random 162 steps were searched again on PET-MAD alone, about three times as hard and from another seed. In rev-vdW-DF2 its top was over 0.1 eV lower (about 14% of a typical barrier) in 24, and that much higher in 11. Only 10 of the lower ones were converged saddles that lead to the products, and those were at most 0.5 eV lower.", "As a test of the program alone, VASP made r²SCAN+rVV10 single points on the same structures for 1099 steps of smaller fragments without spin. Its barriers differed from our DFT code's by a mean 0.004 eV (0.6% of their mean size), and by at most 0.03."], "outcome": "The top is a saddle that was converged on DFT's forces, with a negative curvature along its mode. DFT relaxations from its two sides gave the structures before and after it. Those could stop at 0.05 eV/Å, so either may be a shelf and no true minimum.", "top_above_the_reactants_eV": {"rev-vdW-DF2": 0.48, "r²SCAN+rVV10": 0.56, "optB88-vdW": 0.51, "RPBE": 0.54, "range": "0.08 eV, 15% of their mean size (0.08 eV without RPBE)"}, "reaction_energy_eV": {"rev-vdW-DF2": -0.06, "r²SCAN+rVV10": -0.09, "optB88-vdW": -0.01, "RPBE": 0.07, "range": "0.16 eV, of values near zero (0.08 eV without RPBE)", "signs": "differ, but only by RPBE's"}, "rates": {"about": "By transition-state theory, at kT/h over the highest in free energy of the top and the two sides, with no tunnelling, diffusion or count of equivalent paths. Where two fragments meet, a constant is per site, and is to be multiplied by both coverages. The adsorbate's atoms vibrate harmonically on a rigid slab, with imaginary modes and those under 50 cm⁻¹ raised to that, which understates the entropy of what is loosely bound.", "°C": [200, 300, 400], "forward": {"rev-vdW-DF2_zero_point_change_to_the_top_eV": -0.12, "rev-vdW-DF2_prefactor_over_the_top_at_300_°C_per_s": "7.2e+12", "log10_rate_constant_per_s": {"rev-vdW-DF2": [8.9, 9.7, 10.2], "r²SCAN+rVV10": [8.1, 9.0, 9.6], "optB88-vdW": [8.7, 9.5, 10.0], "RPBE": [8.3, 9.2, 9.8], "range": [0.8, 0.7, 0.6], "range_without_RPBE": [0.8, 0.7, 0.6]}}, "backward": {"rev-vdW-DF2_zero_point_change_to_the_top_eV": 0.05, "rev-vdW-DF2_prefactor_over_the_top_at_300_°C_per_s": "6.8e+12", "log10_rate_constant_per_s": {"rev-vdW-DF2": [6.4, 7.5, 8.3], "r²SCAN+rVV10": [5.3, 6.6, 7.6], "optB88-vdW": [6.7, 7.8, 8.5], "RPBE": [7.3, 8.2, 8.9], "range": [2.0, 1.6, 1.3], "range_without_RPBE": [1.4, 1.2, 0.9]}}}, "in_rev-vdW-DF2": {"apart": {"CH3*": "C to 1 Mo and 1 Si; H to 1 Mo", "CH2*": "C to 1 Mo and 2 Si; H to 1 Mo", "H*": "H to 1 Mo"}, "along_the_path": {"before": {"eV_against_the_top_on_the_structures_mesh": -0.51, "parting_C1–H3_Å": 1.15, "bonded": "C to 1 Mo and 1 Si; H to 1 Mo"}, "top": {"eV_against_the_top_on_the_structures_mesh": 0.0, "parting_C1–H3_Å": 1.72, "bonded": "C to 1 Mo and 1 Si; H to 1 Mo"}, "after": {"eV_against_the_top_on_the_structures_mesh": -0.22, "parting_C1–H3_Å": 2.52, "bonded": "C to 1 Mo and 1 Si; H to 1 Mo and 1 Si"}}, "at_the_top": {"bonds_to_the_slab_Å": {"C1–Si(s)": [1.88], "C1–Mo(s)": [2.39], "H3–Mo(s)": [1.76]}, "own_bonds_Å": {"C1–H2": 1.1, "C1–H4": 1.1}, "bader_charge_e": -1.0, "bader_charges_e": {"C1": -0.88, "H2": 0.03, "H3": -0.17, "H4": 0.03}, "work_function_eV": {"clean": 4.45, "with_it": 4.43}, "d_band_centre_of_the_bonded_atoms_when_clean_eV": -0.11, "largest_move_of_a_slab_atom_Å": 0.33, "wavenumbers_cm-1": "789i 212 311 325 575 712 838 955 1349 1725 2954 3030", "structure_Å": "C1 0.00 0.00 1.78; H2 0.61 -0.60 2.46; H3 1.34 1.08 1.70; H4 -0.70 0.64 2.34; Si(s) -0.75 -0.90 0.31; Mo(s) 1.02 1.20 -0.03"}}, "run_times": ["a search for a fragment's poses with the learned potential PET-MAD (88 atoms): 105 s on 16 vCPUs (AMD EPYC).", "a search for a step's saddles with the learned potential PET-MAD (88 atoms): 883 s on 16 vCPUs (Intel Xeon).", "rev-vdW-DF2 search for a saddle and its ends in our DFT code, with the learned potential PET-MAD choosing the steps, 2 runs (88 atoms): 310 to 893 s each on 16 vCPUs (AMD EPYC, Intel Xeon).", "rev-vdW-DF2 relaxation of a slab in our DFT code (84 atoms): 23 s on 16 vCPUs (AMD EPYC).", "rev-vdW-DF2 single point on a slab in our DFT code, with a search for lower electronic states, 3 runs (84 to 88 atoms): 35 to 324 s each on 16 vCPUs (AMD EPYC, Intel Xeon).", "r²SCAN+rVV10 single point on a slab in our DFT code, with a search for lower electronic states, 2 runs (84 to 88 atoms): 250 to 251 s each on 16 vCPUs (Intel Xeon).", "optB88-vdW single point on a slab in our DFT code, with a search for lower electronic states, 2 runs (84 to 88 atoms): 40 to 63 s each on 16 vCPUs (AMD EPYC, Intel Xeon).", "RPBE single point on a slab in our DFT code, with a search for lower electronic states, 2 runs (84 to 88 atoms): 76 to 101 s each on 16 vCPUs (Intel Xeon).", "searches for saddles and their ends with a learned potential, and not DFT (88 atoms): 16 s on one shared H100.", "rev-vdW-DF2 force constants of an adsorbate by finite differences in our DFT code (88 atoms): 768 s on 16 vCPUs (Intel Xeon)."]}